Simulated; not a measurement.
{"formula": "RbNaAuAs", "space_group": "P2_1/m", "property": "effective masses", "method": {"name": "r²SCAN+rVV10 without spin–orbit coupling or phonons, as the bare bands' conductivity masses, averaged over each edge's carriers at 300 K", "program": "The DFT code and BoltzTraP2 26.3.1", "known_error": "In our tests against HSE06 with spin–orbit coupling, r²SCAN's mean masses were 8% off for the electrons of 12 semiconductors and 13% off for the holes of nine, which were mostly too light."}, "notes": ["A carrier's mass is the harmonic mean over directions.", "The distance to the next band is the least at one k-point, among the states within 0.1 eV of the edge.", "Spin–orbit coupling on its heavy atoms can change the masses markedly.", "Coordinates of k are in the reciprocal axes of the conventional cell.", "The remaining notes are on the crystal's structure and ground state.", "With spin–orbit coupling a gap in r²SCAN+rVV10 is usually too narrow, so it needn't be nearer the real one than the gap without."], "caution": "The crystal's structure or ground state is in some doubt; see the notes after the results.", "structure": {"cell": {"a": 5.86, "b": 5.835, "c": 6.586, "beta": 105.74}, "sites": [["Rb", "2e", 0.4469, 0.25, 0.8282], ["Na", "2e", 0.8245, 0.25, 0.5185], ["Au", "2a", 0, 0, 0], ["As", "2e", 0.2249, 0.25, 0.2983]], "relaxed_in": "r²SCAN+rVV10", "starting_structure": "a calculated one from the Open Quantum Materials Database"}, "values": {"electron_mass_mₑ": 0.2, "electron_masses_by_direction_mₑ": {"along b": 0.085, "at 17° from a": 0.61, "at 17° from the normal to the ab plane": 0.74}, "electron_density_of_states_mass_mₑ": 0.33, "effective_density_of_conduction_states_at_300_K_per_cm3": 4.7e+18, "conduction_bottom_at": "Γ", "distance_to_the_next_conduction_band_eV": 0.89, "hole_mass_mₑ": 1.1, "hole_masses_by_direction_mₑ": {"along b": 0.52, "at 18° from c": 1.9, "at 18° from the normal to the bc plane": 2.5}, "hole_density_of_states_mass_mₑ": 1.4, "effective_density_of_valence_states_at_300_K_per_cm3": 4.2e+19, "valence_top_at": "zone-boundary point k = (0, 0, 0.5)", "distance_to_the_next_valence_band_eV": 0.01}, "ground_state": {"method": "r²SCAN+rVV10", "program": "dft", "energy_above_hull_meV_per_atom": 32, "magnetic_order": "none"}, "notes_on_the_results": {"notes": ["The remaining notes are on the crystal's structure and ground state.", "At its size, the gap in r²SCAN+rVV10 is typically 20 to 40% too narrow, by our tests, and can be under half the real one."]}, "run_times": {"this_property": ["r²SCAN+rVV10 single point with band energies, 5 runs (8 atoms, 120 k-points): from 6 s (bands at 282 k-points) to 32 s (bands at 320 k-points) on 16 vCPUs, summing to 66 s.", "r²SCAN+rVV10 single point with band energies (8 atoms, 120 k-points, bands at 9 k-points): 13 s on 4 vCPUs (Intel Xeon).", "BoltzTraP2, band interpolation and Boltzmann transport (8 atoms, 3 bands, 590 irreducible k-points): 31 s on 4 vCPUs (AMD EPYC).", "Together these used 21 vCPU-minutes."]}}